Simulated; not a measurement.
{"formula": "TaNi6Zn5", "space_group": "Cmmm", "property": "Bader charges", "method": {"name": "r²SCAN, with Bader's analysis of the density", "program": "our DFT code", "known_error": "In our tests on over 100 crystals, our DFT code's and VASP's mean charges of an element differed by 0.01 e in the median, and by about 0.3 e at most, in perchlorates, where our DFT code's match a calculation with all the electrons."}, "notes": ["Sites are numbered by element in the order of the structure's list, and are given only where an element's atoms differ by 0.05 e or more.", "A Bader charge is not an oxidation state: in a salt it's usually smaller, and in an alloy it also counts how the atoms share the space.", "Our own script averages the atoms' charges, and gives any maximum of the density on a bond between two like atoms of a non-metal or metalloid to those atoms.", "Electrons between the atoms, as in an electride, count as an atom's unless the density has a maximum there.", "The values leave out spin–orbit coupling."], "structure": {"cell": {"a": 3.835, "b": 11.238, "c": 6.708}, "sites": [["Ta", "2a", 0, 0, 0], ["Ni", "4l", 0, 0.5, 0.2464], ["Ni", "8n", 0, 0.1669, 0.2548], ["Zn", "2d", 0, 0, 0.5], ["Zn", "4i", 0, 0.3266, 0], ["Zn", "4j", 0, 0.3367, 0.5]], "relaxed_in": "r²SCAN", "starting_structure": "a calculated one from the Alexandria database"}, "values": {"mean_charges_e": {"Ta": 1.24, "Ni": -0.36, "Zn": 0.18}, "charges_of_unlike_sites_e": {"Ni1": -0.42, "Ni2": -0.33, "Zn1": 0.22, "Zn2": 0.15, "Zn3": 0.2}, "mean_basin_volumes_Å3": {"Ta": 13.0, "Ni": 12.4, "Zn": 11.4}}, "ground_state": {"method": "r²SCAN", "program": "our DFT code", "energy_above_hull_meV_per_atom": 35, "magnetic_order": "none"}, "run_times": {"this_property": ["Our DFT code, r²SCAN single point with Bader charges (12 atoms, 600 k-points): 87 s on 4 vCPUs (AMD EPYC)."]}}